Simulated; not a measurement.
{"formula": "CdV2O6", "space_group": "C2/m", "property": "point defect", "of": {"defect": "Li on Cd's site"}, "method": {"name": "HSE06 supercell at one k-point, with the atoms held where r²SCAN left them after a search in PBEsol, and corrected for its size", "program": "VASP 6.6.1, with our DFT code for the band gap and the permittivities, and pydefect 0.10.1 for the correction"}, "notes": ["Charges from +3 to −1 were calculated, in a supercell of 72 atoms whose images lie 9.9 Å apart. There, at one mean-value k-point, away from Γ, VASP relaxed 16 defect structures with PBEsol, and then, with r²SCAN, the best at each charge that the defect held. A relaxation stops, often at its first step in the second functional, once it is predicted to gain under 4 meV more in the first or 8 meV in the second, and that gain is counted. One that runs out of steps may have up to 50 meV left. The size correction (after Kumagai and Oba) uses a static permittivity of 9 to 27 by axis.", "This Li has no valence electron left to give once the defect's charge is −1, so at +1 the further holes are on the host's atoms. Only the nearest neighbours are listed, so longer bonds may be left out.", "In such a compound of V, HSE06's gap may be too wide as well as too narrow, and the levels' depths err with it.", "The remaining notes are on the crystal's structure and ground state.", "In our tests on thirteen oxides of pentavalent V, the gap in r²SCAN was from 13% narrower than the measured one to 30% wider, and more often wider."], "caution": "Some of these results are doubtful; see the notes after them.", "values": {"host_band_gap_eV": 3.69, "stable_charges": [1, -1], "transition_levels": [{"charges": "+1/-1", "above_valence_band_eV": 1.04, "below_conduction_band_eV": 2.64}]}, "structure": {"cell": {"a": 9.403, "b": 3.538, "c": 6.979, "beta": 112.48}, "sites": [["Cd", "2a", 0, 0, 0], ["V", "4i", 0.1863, 0, 0.6398], ["O", "4i", 0.0298, 0, 0.6976], ["O", "4i", 0.3051, 0, 0.4361], ["O", "4i", 0.3338, 0, 0.8706]], "relaxed_in": "r²SCAN", "starting_structure": "a measured one from the Crystallography Open Database"}, "ground_state": {"method": "r²SCAN", "program": "our DFT code", "energy_above_hull_meV_per_atom": 0, "magnetic_order": "none"}, "notes_on_the_results": {"notes": ["VASP then ran HSE06 on four of the defect's structures and on the perfect cell, with the atoms held. Those are the states that were stable in r²SCAN or might become so, and the hybrid hasn't tested any other charge. The valence-band top is the perfect cell's highest level, moved by r²SCAN's step from its k-point to the true top, and the gap of 3.7 eV is HSE06's by our DFT code.", "As the Fermi level rises through the gap, the defect's charge goes from +1 to −1. (+1/−1) lies 1.04 eV above the valence-band top and 2.64 eV below the conduction-band bottom. It takes more than one electron at once (negative U), and there the charge 0 lies 0.43 eV higher.", "Counting from the valence-band top, the study from r²SCAN's energies, in the same gap, has (+1/−1) at 0.90 eV.", "At a charge of −1, it has 6 O at 2.17 to 2.32 Å, where Cd had 6 O at 2.23 to 2.30 Å. At a charge of +1, it has 5 O at 1.98 to 2.41 Å, where Cd had 6 O at 2.23 to 2.30 Å (of which 1 O is now 2.52 Å away), and lies 0.3 Å off the site, and one O atom has moved 1.1 Å off its site, and two O have formed a bond of 1.44 Å.", "At a charge of 0, HSE06 leaves a force of 1.5 eV/Å, net of any in the perfect cell, on an atom of a localised state that misses being stable by 0.43 eV, so that state might gain up to some tenths of an eV by relaxing.", "Another form of this crystal is 1 meV per atom lower, so this one may be unstable to a distortion that this supercell can't hold."], "on_the_method": {"known_error": "Only two deep acceptors' levels were checked, which were 0.06 and 0.13 eV deeper than measured."}}, "run_times": {"this_property": ["Our DFT code, r²SCAN single point (9 atoms, 100 k-points): 6 s on 4 vCPUs (Intel Xeon 6975P-C).", "Our DFT code, HSE06 single point with band energies (9 atoms, 100 k-points, bands at 6 k-points): 36 s on 16 vCPUs (AMD EPYC).", "Our DFT code, r²SCAN single point with band energies (9 atoms, 225 k-points, bands at 4 k-points): 15 s on 4 vCPUs (Intel Xeon Platinum 8259CL).", "Our DFT code, r²SCAN DFPT Γ-point phonons, permittivity and Born charges with their ground state (9 atoms, 144 k-points, further k-points of its own for the field's response): 14 s on 16 vCPUs (AMD EPYC).", "pydefect, finite-size charge corrections, 26 runs: 2 to 4 s each on 4 vCPUs (AMD EPYC), summing to 63 s.", "Its runs, timed or not, include those on the perfect crystal, and the semilocal search for the defect's structures."]}}